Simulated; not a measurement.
{"formula": "K2Ti3Cl9", "space_group": "P-1", "property": "electric field gradients and quadrupole couplings", "method": {"name": "r²SCAN+U+rVV10 (U = 1.4 eV on Ti)", "program": "dft", "known_error": "In our tests on 74 crystals, none a known magnet or with a U, 83 quadrupole couplings lay typically 10% from the measured ones, but small ones can be far off, and in four salts with nearly degenerate d orbitals Fe's Mössbauer splittings were mostly 1.6 to 3 times too large."}, "notes": ["The gradients are for atoms at rest. Vzz is the tensor's principal value of largest size. A coupling is the size of eQVzz/h, for the isotope's tabulated quadrupole moment Q (Stone, IAEA, INDC(NDS)-0833, 2021). A site's number counts its element's sites in the structure's order.", "The gradients are those of the magnetic state, whose order, uneven filling of the orbitals or slight distortion can give a site a gradient or an asymmetry that the structure's symmetry forbids. Where it makes a site's atoms differ, the largest is given. An NQR line leaves out the hyperfine field of that order, which would split it.", "The remaining notes are on the crystal's structure and ground state.", "In our tests on five chlorides and bromides, the gap in r²SCAN with a U was up to 1.5 eV too narrow.", "r²SCAN+U+rVV10 can choose the wrong magnetic order, or give one to a crystal that really has none.", "With a U, an order of the d orbitals can distort a crystal far more than it really does."], "caution": "The crystal's structure or ground state is in some doubt; see the notes after the results.", "structure": {"cell": {"a": 9.349, "b": 9.72, "c": 9.869, "alpha": 61.67, "beta": 65.65, "gamma": 74.76}, "sites": [["K", "2i", 0.1675, 0.1838, 0.2655], ["K", "2i", 0.2101, 0.8546, 0.9391], ["Ti", "2i", 0.3339, 0.7327, 0.5522], ["Ti", "2i", 0.34, 0.3357, 0.7277], ["Ti", "2i", 0.3408, 0.515, 0.3358], ["Cl", "2i", 0.147, 0.157, 0.9807], ["Cl", "2i", 0.1662, 0.5529, 0.7959], ["Cl", "2i", 0.1685, 0.948, 0.6078], ["Cl", "2i", 0.1734, 0.3447, 0.5854], ["Cl", "2i", 0.1844, 0.7422, 0.3921], ["Cl", "2i", 0.1973, 0.5195, 0.185], ["Cl", "2i", 0.4794, 0.3072, 0.9073], ["Cl", "2i", 0.4906, 0.0943, 0.6976], ["Cl", "2i", 0.4943, 0.715, 0.7061]], "relaxed_in": "r²SCAN+U+rVV10 (U = 1.4 eV on Ti)", "starting_structure": "a calculated one from the Alexandria database"}, "values": {"sites": {"K1": {"Vzz_1e21_V_per_m2": 1.84, "asymmetry": 0.24, "isotope": "39K", "quadrupole_coupling_size_MHz": 2.68, "highest_NQR_line_MHz": 1.35}, "K2": {"Vzz_1e21_V_per_m2": -1.21, "asymmetry": 0.09, "isotope": "39K", "quadrupole_coupling_size_MHz": 1.76, "highest_NQR_line_MHz": 0.882}, "Ti1": {"Vzz_1e21_V_per_m2": 6.3, "asymmetry": 0.36, "isotope": "49Ti", "quadrupole_coupling_size_MHz": 37.6, "highest_NQR_line_MHz": 7.95}, "Ti2": {"Vzz_1e21_V_per_m2": -5.87, "asymmetry": 0.23, "isotope": "49Ti", "quadrupole_coupling_size_MHz": 35.0, "highest_NQR_line_MHz": 7.47}, "Ti3": {"Vzz_1e21_V_per_m2": 6.33, "asymmetry": 0.56, "isotope": "49Ti", "quadrupole_coupling_size_MHz": 37.8, "highest_NQR_line_MHz": 7.84}, "Cl1": {"Vzz_1e21_V_per_m2": 6.57, "asymmetry": 0.16, "Vzz_axis": "towards a neighbouring Ti", "isotope": "35Cl", "quadrupole_coupling_size_MHz": 13.0, "highest_NQR_line_MHz": 6.52}, "Cl2": {"Vzz_1e21_V_per_m2": -7.08, "asymmetry": 0.23, "Vzz_axis": "at 88° to its shortest bond (to Ti)", "isotope": "35Cl", "quadrupole_coupling_size_MHz": 14.0, "highest_NQR_line_MHz": 7.06}, "Cl3": {"Vzz_1e21_V_per_m2": 7.23, "asymmetry": 0.18, "Vzz_axis": "towards a neighbouring Ti", "isotope": "35Cl", "quadrupole_coupling_size_MHz": 14.3, "highest_NQR_line_MHz": 7.18}, "Cl4": {"Vzz_1e21_V_per_m2": -6.91, "asymmetry": 0.16, "Vzz_axis": "at 88° to its shortest bond (to Ti)", "isotope": "35Cl", "quadrupole_coupling_size_MHz": 13.7, "highest_NQR_line_MHz": 6.86}, "Cl5": {"Vzz_1e21_V_per_m2": -7.18, "asymmetry": 0.22, "Vzz_axis": "at 89° to its shortest bond (to Ti)", "isotope": "35Cl", "quadrupole_coupling_size_MHz": 14.2, "highest_NQR_line_MHz": 7.15}, "Cl6": {"Vzz_1e21_V_per_m2": 7.91, "asymmetry": 0.39, "Vzz_axis": "towards a neighbouring Ti", "isotope": "35Cl", "quadrupole_coupling_size_MHz": 15.6, "highest_NQR_line_MHz": 8.01}, "Cl7": {"Vzz_1e21_V_per_m2": -6.88, "asymmetry": 0.47, "Vzz_axis": "at 89° to its shortest bond (to Ti)", "isotope": "35Cl", "quadrupole_coupling_size_MHz": 13.6, "highest_NQR_line_MHz": 7.05}, "Cl8": {"Vzz_1e21_V_per_m2": -7.0, "asymmetry": 0.46, "Vzz_axis": "at 89° to its shortest bond (to Ti)", "isotope": "35Cl", "quadrupole_coupling_size_MHz": 13.8, "highest_NQR_line_MHz": 7.15}, "Cl9": {"Vzz_1e21_V_per_m2": -7.01, "asymmetry": 0.02, "Vzz_axis": "at 87° to its shortest bond (to Ti)", "isotope": "35Cl", "quadrupole_coupling_size_MHz": 13.8, "highest_NQR_line_MHz": 6.92}}}, "ground_state": {"method": "r²SCAN+U+rVV10", "program": "dft", "energy_above_hull_meV_per_atom": 117, "magnetic_order": "antiferromagnetic"}, "notes_on_the_results": {"notes": ["By Löwdin's projections, Cl3's p orbital along the axis of Vzz holds 1.78 electrons, and the two across it 1.92 each on average; Cl5's p orbital along the axis of Vzz holds 1.91 electrons, and the two across it 1.79 each on average; Cl6's p orbital along the axis of Vzz holds 1.76 electrons, and the two across it 1.92 each on average. These counts move charge from anions to cations, so they compare only between sites with like neighbours, and to about 0.03 electron. In our tests an imbalance of under 0.2 electron followed the gradient poorly.", "The remaining notes are on the crystal's structure and ground state.", "The crystal's relaxation began in space group C2/m with 28 atoms in the primitive cell, and didn't keep that symmetry.", "The electrons with a U may settle in several states, and this is the lowest that a search found in this cell."]}, "run_times": {"this_property": ["r²SCAN+U+rVV10 single point with electric field gradients (56 atoms, 32 k-points, spin-polarised): 9.2 min on 16 vCPUs (Intel Xeon).", "r²SCAN+U+rVV10 single point (56 atoms, 32 k-points, spin-polarised): 14 min on 16 vCPUs (Intel Xeon).", "Together these used 6.1 vCPU-hours."]}}